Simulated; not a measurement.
{"film": "Rh", "face": "Rh(211)", "precursor": "Rh(acac)(cod)", "co_reactants": ["H2"], "abbreviations": {"Hacac": "acetylacetone (enol), C5H8O2", "acac": "acetylacetonate, C5H7O2", "cod": "1,5-cyclooctadiene, C8H12"}, "about": "A calculated cycle of thermal atomic layer deposition (ALD), in growth on one face of the film itself, so it says nothing of nucleation on another material. Its values are calculated, and use a measurement only where they say so. The precursor and the process may never have been tried, and volatility wasn't calculated. * marks an adsorbed species, (g) a gas and (s) a solid. Formulas show which atoms are joined, and no multiple bonds.", "caveat": "In rev-vdW-DF2's tests of this slab with Cl, CO and an adatom, a finer k-mesh than the energies' moved an energy of adsorption by up to 0.02 eV (1.3%), a wider cell (where the site was the same) by 0.006 eV (0.4%), and more held layers by 0.03 eV (1.7%), where the percentages are of those energies' mean size. The clean slab has no moment in rev-vdW-DF2, but r²SCAN+rVV10 has a magnetic state that is 2 meV an atom lower, which isn't used.", "series": ["Thermal ALD on Rh(211) with H2, in which the metal's precursor changes", "Thermal ALD on Rh(211) from Rh(acac)(cod), in which the co-reactant changes", "Thermal ALD from Rh(acac)(cod) and H2, in which the film or its face changes"], "conditions": "Rh(acac)(cod) at 10 Pa for 2 s, then H2 at 100 Pa for 10 s, each followed by 5 s in vacuum.", "method": {"slab": "The slab was cut from the crystal at rev-vdW-DF2's lattice (a = 3.811 Å), and is 8.4 Å thick, with its lowest 50% of atoms held. It has (111) terraces three atoms wide, between (100) steps.", "dft": "Plane-wave PAW DFT in our DFT code. Each adsorbed fragment and each step was calculated alone on a slab about 11 to 14 Å wide. Learned potentials proposed poses and paths, and rev-vdW-DF2 gave the structures and the adsorbates' harmonic vibrations. r²SCAN+rVV10, optB88-vdW and RPBE are single points on those. optB88-vdW is close kin to rev-vdW-DF2, so their agreement shows little. RPBE has no dispersion, and can leave a molecule unbound on those structures, which acts as a false barrier to its landing, so its kinetics means little for bulky precursors.", "network": "The steps were listed by rule: the loss of each ligand, the scissions of small fragments, chosen transfers of H and of ligands, and the ways to volatile products. A step outside that list may be faster. A metal complex or silane that any of our cycles doses is taken only in the pose in which it lands, even where a step makes it on the face. Some have a form that is lower by 0.2 to about 2 eV, so such a step can be far too slow. A larger ligand breaks down only by the one or two routes that a rough search with the learned potential PET-MAD found easiest, and takes H in one order. That choice matters: for one Ru precursor, adding other cycles' carbon fragments cut the growth 7 to 600 times, and the precursor's own deposition thousands of times.", "rates": "Harmonic transition-state theory, on the adsorbates' own modes less a saddle's lowest, with those under 50 cm⁻¹ raised to that, and ideal gases with their full entropy. There's no tunnelling, and equivalent paths count once. Diffusion and a molecule's landing in its adsorbed state are assumed to have no barrier. An atom joins or leaves a solid, with no barrier, as a bare adatom. On a flat face a lone one usually lies well above the solid, so the last ligand may leave more easily at a real step or island. A metal atom can also do so with one of the face's O, as at a kink, and in a further run with one halogen. Either can give etching, which may or may not be real. Where DFT's layers of a compound film's own elements, or of Al or Zn, gather into islands, atoms also pass straight between those and the solids, which can speed etching as well as growth, though a step's values are a lone adatom's. Other atoms first have to leave theirs.", "simulation": "Our own mean-field rate equations, with 15 sites a nm² and nothing fitted to measurements, ran from the clean face for up to 100 cycles. Residues can go on building up for thousands, so even a growth that isn't marked as still changing may later fall, or stop. By-products never return, one with a metal, Si or B but no C or H leaves no faster than its vapour pressure in that functional allows (where it isn't also a reactant, and the calculated solids and 100 Pa of O2 can make it up; RPBE's is often many powers of ten above the others', and can give false etching), and the face keeps its structure. In a cycle, residues stay on top and block the face, and a solid that their chemical potentials favour is only noted. The precursor was also run by itself, on the steps that all its cycles on this face share, and once more with its metal's carbides, nitrides, oxides and phosphides free to grow and one atomic layer of the film within reach. Any carbon of its own can also become graphite, with no barrier, in a third such run, and in no other. In those three its own O, and its N except on a nitride, are crowded as its other fragments are. No other solid has a surface of its own, so the model can miss the growth of an oxide that ends a real window. The cycles ended sooner only where they repeated exactly, or were very slow to integrate. Any others are marked as still changing if their deposit varied by over 5% plus 0.005 atoms a nm² in the last 30, unless they swing. A swing's mean can depend on the time steps. Bare foreign adatoms that are under 1e-20 a site name no solid, unless the face also holds islands of them, or bare carbon chains.", "crowding": "A fragment's binding weakens as in DFT's layers of it, or of one with the same two or more atoms other than H, and steeply beyond the densest, which a small cell can make too sharp for a large ligand. Any other, and NH3, is raised by the layer's spreading pressure times its van der Waals footprint, and if it's volatile by at most its binding. Any attraction in DFT's layers is left out, unless single atoms gather into islands. A gas with a calculated vapour pressure counts as volatile above 1e-4 Pa, a sharp switch that can itself start or stop the growth. Only this cycle's own layers lend their curves, so another cycle on this face may crowd the same fragment differently. A molecule that may lie on top of the layer takes almost no room, so one that evaporates slowly can pile up past a layer. A metal complex's saddle is raised as its reactants are, and any other by the mean of its two sides. There are no hydrogen bonds between unlike species, so NH3 and H2O are hindered too much. In 5678 of our rev-vdW-DF2 calculations of a fragment or a saddle in a layer of another, made after this rule was chosen, the mean rise was 0.52 eV, and 0.80 eV by this rule, whose mean error was 0.50 eV (77% of the rises' mean size). 40% of those layers were of O, CO, Cl or F, and 75% on pure metals. A full layer can jam, since a step's products need their whole size in it, which can give a false lack of growth. Growth can be very sensitive to those sizes: making one residue 7% smaller cut one cycle's a hundredfold, and giving fragments that differ only in H their own sizes, in place of one, moved some onsets by over 200 K, in several functionals alike. The model also assumes that H crowds only H, that bare metal atoms crowd only each other, that a co-reactant's own O, N, halogen, Si, B, Al or Zn species crowd only each other (but for O beside a halide or oxide precursor), and that all the rest crowd each other. In DFT's layers those groups do crowd each other. The assumption stands in for a real layer's defects and for reactions on top of it, so the groups' amounts can add up to more than a real face holds. One further run has a single group. Where a layer was calculated in two cells, and its lone fragment binds more strongly in the wider one than in the narrower, that gain is left out, as is any smaller repulsion."}, "checks_against_measurements": ["This model missed our pass mark against published processes (70% of each outcome right, and temperatures within 50 K, better than guessing their median and 75% in order). So did an earlier version, whose cases guided its changes. It ran at its own doses, on flat faces, and is fitted to no case, but wasn't built blind to any. Growth counted, self-limited or not, at any temperature that the paper tried, unless one foreign solid stayed favoured. The figures are rev-vdW-DF2's. Its new cases are too few for a pass. Of 6 processes that grew the metal, it grew it in 3, but all of those are just old cases with one more dose. In 6 that grew an oxide or a nitride, it grew no metal, but nothing else either. For 7 precursors, its temperatures of decomposition were a mean 219 K from the published ones (42% of the absolute temperature; +162 K with its sign), or 120 K (23%; +40 K) if their carbon can become graphite, against 85 K for guessing their median. Many of the published ones are only upper bounds, and one is disputed. On the old cases, which are no test of the changes, it grew the metal in 19 of the 24 that did (RPBE in 4, and rev-vdW-DF2 in 2 if every adsorbate crowds every other), and wrongly in 3 of the 11 that didn't. It was off by 78 K (16%; +58 K) in 18 lowest reported temperatures of growth, against 47 K for guessing, and by 267 K (50%; +255 K) in 8 of decomposition, or 126 K (24%; +37 K) with graphite, against 86 K. Temperatures outside 50 to 650 °C count as those ends, and without graphite 9 of the 15 precursors didn't decompose below 650 °C. Most of the processes that grew the metal burn the ligands of Ru, Rh or Ir, and none confirms the model's growth from a chloride, or of a silicide or an aluminide.", "Against the tabulated enthalpies of 26 whole reactions of 12 precursors (halides, carbonyls and RuO₄), for each molecule of precursor, the mean absolute error was 1.57 eV (47% of the mean size) in rev-vdW-DF2, 1.59 (47%) in r²SCAN+rVV10, 1.94 (57%) in optB88-vdW and 1.76 (52%) in RPBE. Every one was too far uphill in every method, so the methods' spread doesn't show this error. VASP repeated three of them in all but RPBE, and was a further 0.05 to 0.36 eV uphill (2% to 13% of the error). In rev-vdW-DF2, 93 differences between them of over 0.3 eV (5.1 on average) were 15% off, and 95% had the right sign. So rev-vdW-DF2 missed our pass mark (0.5 eV and 15%). For 3 that burn two precursors' ligands, the mean absolute error was 5.53 eV (8.9% of the mean size) in rev-vdW-DF2, 4.46 (7.1%) in r²SCAN+rVV10, 5.67 (9.1%) in optB88-vdW and 4.88 (7.8%) in RPBE. So rev-vdW-DF2 missed our pass mark (the same).", "Against 15 barriers of small molecules on Ru, Rh, Ir and NiAl, derived from measurements (three are those of functionals that match molecular beams, one of them RPBE), the mean absolute error was 0.41 eV (46% of the mean size) in rev-vdW-DF2, 0.50 (55%) in r²SCAN+rVV10, 0.35 (39%) in optB88-vdW and 0.16 (18%) in RPBE. On average rev-vdW-DF2 put the 7 from the gas 0.56 eV (77%) too low, the 5 splittings on the surface 0.29 eV (31%) too low and the 3 recombinations 0.28 eV (22%) too high. In rev-vdW-DF2, 29 differences between them of over 0.2 eV (0.87 on average) were 58% off, and 86% had the right sign. So rev-vdW-DF2 missed our pass mark (0.2 eV and 25%, with differences under 50% off and 85% right in sign). RPBE met it. Trends between faces are barely tested. No measured case had a halogen, a precursor or a large ligand, or was on Mo or a silicide.", "Against 9 binding energies of H, O and small molecules on Ru, Rh and Ir, derived from measurements, the mean absolute error was 0.33 eV (29% of the mean size) in rev-vdW-DF2, 0.49 (43%) in r²SCAN+rVV10, 0.33 (29%) in optB88-vdW and 0.29 (25%) in RPBE. In rev-vdW-DF2, all of them were too strong. RPBE's error is mostly that of NH₃ and two alkanes, which it binds too weakly or not at all. In rev-vdW-DF2, 7 differences between them of over 0.2 eV (0.61 on average) were 25% off, and 100% had the right sign. So rev-vdW-DF2 missed our pass mark (0.2 eV and 25%, with differences under 50% off and 85% right in sign). Trends between faces are barely tested. No measured case had a halogen, a precursor or a large ligand, or was on Mo or a compound."], "this_network": {"fragments": 100, "steps": {"with a saddle": 131, "with no saddle on their lowest proposed path": 1, "with an estimated top": 1}, "layers": 12}, "how_steps_are_given": "Each functional's list is the reaction energy and the barrier (electronic, in eV), and log10 of the rate constant per second at 200, 300 and 400 °C. All are for the bare face, and count from reactants that lie apart, so crowding changes them. A rate is the constant times each reactant's coverage, and a landing's is for one site at its dose's pressure. The bonds and the prefactor are rev-vdW-DF2's, and the prefactor goes with the electronic barrier at 300 °C. The lists of fastest steps rank only scissions, chosen transfers and desorption, and not additions or most other reverse steps, which may be faster.", "cycle": {"simulation": "rev-vdW-DF2's at 350 °C", "outcome": "self-limited growth", "its last cycle's balance for each Rh atom, to two figures, without traces but with side reactions, which an endless supply of gas can make huge": "Rh(acac)(cod)(g) + 12 H2(g) → Rh(s) + 0.06 C2H4(g) + 2 CO(g) + 11 CH4(g)", "route": "One closed route along that cycle's net flows, for one unit of Rh. Others run beside it, so its net reaction needn't be the balance.", "net": {"reaction": "Rh(acac)(cod)(g) + 25/2 H2(g) → Rh(s) + 2 CO(g) + 11 CH4(g)", "electronic energy, and free energy at 200, 300 and 400 °C with each gas at 1 bar, in eV": {"rev-vdW-DF2": [-8.04, -7.51, -7.71, -7.86], "r²SCAN+rVV10": [-9.01, -8.49, -8.69, -8.84], "optB88-vdW": [-8.07, -7.54, -7.74, -7.89], "RPBE": [-10.23, -9.7, -9.9, -10.05]}, "agreement": "The functionals agree on the sign at 300 °C, where they differ by up to 2.19 eV, or 26% of its mean size.", "by_other_methods": {"about": "Enthalpy at 298 K, partly from measurement. The gases and the solid's free atoms are in each method, in Gaussians, with rev-vdW-DF2's vibrations. The atoms condense by their elements' measured enthalpies of sublimation (CRC Handbook, 2000), and a compound forms from its elements in rev-vdW-DF2. It has no spin–orbit coupling, whose lowering of a heavy atom would put deposition further downhill. No rate or simulation uses it. Against the tabulated enthalpies of 12 reductions of gaseous halides and oxides by H₂, the mean absolute error was 0.46 eV (20% of the mean size) in ωB97M-V, 0.55 (23%) in ωB97M(2) and 0.35 (15%) in CCSD(T). So ωB97M-V missed our pass mark (0.5 eV and 15%). On the 26 reactions by which the slabs' methods were checked, the mean absolute error was 0.72 eV (21% of the mean size) in ωB97M-V, 0.85 (25%) in ωB97M(2) and 0.32 (9.4%) in CCSD(T). On the 3 that burn ligands, the mean absolute error was 1.68 eV (2.7% of the mean size) in ωB97M-V, 1.68 (2.7%) in ωB97M(2) and 0.32 (2.1%) in CCSD(T) (on the 1 that gave a value). No scored case had Rh or Ir.", "enthalpy_at_25_°C_eV": {"CCSD(T)": -8.12, "ωB97M-V": -8.69, "ωB97M(2)": -8.19}}}, "doses": [{"dose": "Rh(acac)(cod)", "sum": "Rh(acac)(cod)(g) → Rh(s) + 2 CCHCC* + 2 CO(g) + 17/2 H2(g) + 3 C*", "steps": [{"step": "Rh(acac)(cod)(g) → Rh(acac)(cod)*", "rev-vdW-DF2": [-3.51, 0.0, 3.7, 3.6, 3.6], "r²SCAN+rVV10": [-4.26, 0.0, 3.7, 3.6, 3.6], "optB88-vdW": [-3.45, 0.0, 3.7, 3.6, 3.6], "RPBE": [-0.16, 0.0, -0.2, -0.6, -0.8]}, {"step": "Rh(acac)(cod)* → Rh(cyclo[CCH2CH2CHCHCH2CH2CH])(acac)* + H*", "rev-vdW-DF2": [-0.44, 0.27, 11.4, 11.8, 12.0], "r²SCAN+rVV10": [-0.45, 0.3, 11.1, 11.5, 11.8], "optB88-vdW": [-0.32, 0.26, 11.4, 11.8, 12.1], "RPBE": [-0.3, 0.28, 11.3, 11.7, 12.0], "bonds_at_the_saddle": "C–H 1.59 Å", "log10_prefactor": 14.1}, {"step": "Rh(cyclo[CCH2CH2CHCHCH2CH2CH])(acac)* → Rh(acac)* + cyclo[CCH2CH2CHCHCH2CH2CH]*", "rev-vdW-DF2": [-0.37, 0.07, 11.8, 11.9, 12.0], "r²SCAN+rVV10": [-0.42, 0.08, 11.7, 11.9, 12.0], "optB88-vdW": [-0.36, 0.06, 11.9, 12.1, 12.1], "RPBE": [-0.62, 0.04, 12.2, 12.3, 12.3], "bonds_at_the_saddle": "Rh–C 2.47 Å", "log10_prefactor": 12.6}, {"step": "cyclo[CCH2CH2CHCHCH2CH2CH]* → cyclo[CCH2CH2CHCHCHCH2CH]* + H*", "rev-vdW-DF2": [-0.31, 0.43, 9.3, 10.0, 10.4], "r²SCAN+rVV10": [-0.32, 0.47, 9.0, 9.7, 10.2], "optB88-vdW": [-0.29, 0.49, 8.8, 9.5, 10.0], "RPBE": [-0.15, 0.58, 7.8, 8.7, 9.3], "bonds_at_the_saddle": "C–H 1.46 Å", "log10_prefactor": 13.8}, {"step": "cyclo[CCH2CH2CHCHCHCH2CH]* → cyclo[CCCH2CH2CHCHCHCH2]* + H*", "rev-vdW-DF2": [-0.58, 0.37, 10.1, 10.6, 11.0], "r²SCAN+rVV10": [-0.76, 0.28, 11.1, 11.4, 11.7], "optB88-vdW": [-0.51, 0.46, 9.1, 9.8, 10.3], "RPBE": [-0.33, 0.65, 7.1, 8.2, 8.9], "bonds_at_the_saddle": "C–H 1.50 Å", "log10_prefactor": 13.9}, {"step": "cyclo[CCCH2CH2CHCHCHCH2]* → cyclo[CCCH2CH2CCHCHCH2]* + H*", "rev-vdW-DF2": [0.28, 0.83, 6.3, 7.5, 8.3], "r²SCAN+rVV10": [0.26, 0.84, 6.2, 7.5, 8.3], "optB88-vdW": [0.42, 0.99, 4.6, 6.1, 7.2], "RPBE": [0.66, 1.23, 2.1, 4.0, 5.4], "bonds_at_the_saddle": "C–H 1.62 Å", "log10_prefactor": 14.8}, {"step": "cyclo[CCCH2CH2CCHCHCH2]* → cyclo[CCCH2CHCCHCHCH2]* + H*", "rev-vdW-DF2": [-0.13, 0.61, 7.7, 8.7, 9.3], "r²SCAN+rVV10": [-0.19, 0.63, 7.5, 8.5, 9.2], "optB88-vdW": [-0.06, 0.69, 6.9, 8.0, 8.8], "RPBE": [-0.01, 0.71, 6.7, 7.8, 8.6], "bonds_at_the_saddle": "C–H 1.59 Å", "log10_prefactor": 14.1}, {"step": "Rh(acac)* → Rh(CH3C(O)CHC(CH2)O)* + H*", "rev-vdW-DF2": [-0.56, 0.42, 9.5, 10.0, 10.4], "r²SCAN+rVV10": [-0.66, 0.42, 9.6, 10.1, 10.5], "optB88-vdW": [-0.5, 0.51, 8.6, 9.3, 9.8], "RPBE": [-0.29, 0.55, 8.2, 9.0, 9.5], "bonds_at_the_saddle": "C–H 1.44 Å", "log10_prefactor": 13.8}, {"step": "Rh(CH3C(O)CHC(CH2)O)* → Rh* + CH3C(O)CHC(CH2)O*", "rev-vdW-DF2": [0.36, 1.07, 2.0, 4.0, 5.3], "r²SCAN+rVV10": [0.38, 1.02, 2.5, 4.3, 5.7], "optB88-vdW": [0.37, 1.06, 2.1, 4.0, 5.4], "RPBE": [0.27, 1.01, 2.6, 4.5, 5.8], "bonds_at_the_saddle": "Rh–O 3.00 Å", "log10_prefactor": 13.3}, {"step": "cyclo[CCCH2CHCCHCHCH2]* → cyclo[CCCH2CHCCCHCH2]* + H*", "rev-vdW-DF2": [-0.33, 0.27, 10.9, 11.3, 11.6], "r²SCAN+rVV10": [-0.38, 0.26, 11.0, 11.4, 11.6], "optB88-vdW": [-0.3, 0.31, 10.5, 11.0, 11.3], "RPBE": [-0.32, 0.29, 10.7, 11.1, 11.4], "bonds_at_the_saddle": "C–H 1.58 Å", "log10_prefactor": 13.7}, {"step": "cyclo[CCCH2CHCCCHCH2]* → CCHCH2CCCH2CHC*", "rev-vdW-DF2": [-0.37, 0.92, 4.0, 5.6, 6.8], "r²SCAN+rVV10": [-0.47, 0.91, 4.1, 5.7, 6.9], "optB88-vdW": [-0.29, 0.95, 3.6, 5.4, 6.6], "RPBE": [-0.28, 0.92, 3.9, 5.6, 6.8], "bonds_at_the_saddle": "C–C 1.94 Å", "log10_prefactor": 13.7}, {"step": "CH3C(O)CHC(CH2)O* → CH2C(O)CHC(CH2)O* + H*", "rev-vdW-DF2": [-0.23, 0.53, 8.3, 9.0, 9.6], "r²SCAN+rVV10": [-0.37, 0.48, 8.8, 9.4, 9.9], "optB88-vdW": [-0.19, 0.59, 7.7, 8.5, 9.2], "RPBE": [0.18, 0.84, 5.0, 6.4, 7.3], "bonds_at_the_saddle": "C–H 1.42 Å", "log10_prefactor": 13.7}, {"step": "CH2C(O)CHC(CH2)O* → CH2C(O)CHC(CH)O* + H*", "rev-vdW-DF2": [-0.08, 0.58, 8.1, 9.0, 9.6], "r²SCAN+rVV10": [-0.18, 0.55, 8.4, 9.3, 9.8], "optB88-vdW": [0.03, 0.69, 6.9, 8.0, 8.8], "RPBE": [0.11, 0.78, 6.0, 7.3, 8.1], "bonds_at_the_saddle": "C–H 1.61 Å", "log10_prefactor": 14.1}, {"step": "CCHCH2CCCH2CHC* → CCHCH2CCCHCHC* + H*", "rev-vdW-DF2": [-0.51, 0.56, 8.4, 9.3, 9.9], "r²SCAN+rVV10": [-0.62, 0.53, 8.8, 9.6, 10.1], "optB88-vdW": [-0.47, 0.63, 7.6, 8.6, 9.3], "RPBE": [-0.52, 0.56, 8.4, 9.3, 9.9], "bonds_at_the_saddle": "C–H 1.52 Å", "log10_prefactor": 14.2}, {"step": "CH2C(O)CHC(CH)O* → CH2C(O)CHC(C)O* + H*", "rev-vdW-DF2": [-0.25, 0.59, 8.3, 9.2, 9.8], "r²SCAN+rVV10": [-0.29, 0.62, 8.0, 9.0, 9.6], "optB88-vdW": [-0.18, 0.69, 7.2, 8.3, 9.1], "RPBE": [-0.32, 0.57, 8.6, 9.4, 10.0], "bonds_at_the_saddle": "C–H 1.46 Å", "log10_prefactor": 14.4}, {"step": "CCHCH2CCCHCHC* → CCH2CHC* + CCHCHC*", "rev-vdW-DF2": [-0.07, 1.6, -3.7, -0.7, 1.4], "r²SCAN+rVV10": [-0.24, 1.55, -3.2, -0.3, 1.7], "optB88-vdW": [0.0, 1.69, -4.6, -1.5, 0.7], "RPBE": [-0.09, 1.65, -4.2, -1.1, 1.0], "bonds_at_the_saddle": "C–C 1.97 Å", "log10_prefactor": 13.4}, {"step": "CH2C(O)CHC(C)O* → CHC(O)CHC(C)O* + H*", "rev-vdW-DF2": [0.17, 0.86, 5.3, 6.6, 7.6], "r²SCAN+rVV10": [0.09, 0.85, 5.4, 6.7, 7.7], "optB88-vdW": [0.29, 0.99, 4.0, 5.6, 6.7], "RPBE": [0.39, 1.09, 2.9, 4.7, 6.0], "bonds_at_the_saddle": "C–H 1.61 Å", "log10_prefactor": 14.2}, {"step": "CHC(O)CHC(C)O* → CC(O)CHC(C)O* + H*", "rev-vdW-DF2": [-0.59, 0.54, 9.0, 9.8, 10.4], "r²SCAN+rVV10": [-0.66, 0.52, 9.1, 9.9, 10.4], "optB88-vdW": [-0.49, 0.62, 8.1, 9.0, 9.7], "RPBE": [-0.63, 0.51, 9.3, 10.0, 10.6], "bonds_at_the_saddle": "C–H 1.53 Å", "log10_prefactor": 14.5}, {"step": "CC(O)CHC(C)O* → CHC(C)O* + CCO*", "rev-vdW-DF2": [0.15, 1.38, 0.2, 2.7, 4.5], "r²SCAN+rVV10": [0.2, 1.6, -2.2, 0.8, 2.8], "optB88-vdW": [0.11, 1.29, 1.1, 3.5, 5.1], "RPBE": [-0.28, 1.0, 4.3, 6.1, 7.3], "bonds_at_the_saddle": "C–C 1.95 Å", "log10_prefactor": 14.8}, {"step": "CCH2CHC* → CCHCHC* + H*", "rev-vdW-DF2": [-0.33, 0.63, 8.0, 8.9, 9.6], "r²SCAN+rVV10": [-0.41, 0.62, 8.1, 9.0, 9.6], "optB88-vdW": [-0.25, 0.74, 6.9, 8.0, 8.7], "RPBE": [-0.19, 0.75, 6.7, 7.8, 8.6], "bonds_at_the_saddle": "C–H 1.41 Å", "log10_prefactor": 14.4}, {"step": "CHC(C)O* → CCO* + CH*", "rev-vdW-DF2": [-0.44, 0.91, 4.3, 5.9, 7.1], "r²SCAN+rVV10": [-0.55, 0.96, 3.8, 5.5, 6.7], "optB88-vdW": [-0.31, 1.03, 3.0, 4.9, 6.2], "RPBE": [-0.28, 1.11, 2.2, 4.2, 5.6], "bonds_at_the_saddle": "C–C 1.88 Å", "log10_prefactor": 13.9}, {"step": "CCHCHC* → CCHCC* + H*", "times": "2", "rev-vdW-DF2": [0.57, 1.16, 3.1, 5.0, 6.3], "r²SCAN+rVV10": [0.58, 1.22, 2.5, 4.5, 5.9], "optB88-vdW": [0.7, 1.3, 1.6, 3.7, 5.2], "RPBE": [0.71, 1.31, 1.5, 3.6, 5.2], "bonds_at_the_saddle": "C–H 1.64 Å", "log10_prefactor": 15.2}, {"step": "CCO* → CO* + C*", "times": "2", "rev-vdW-DF2": [-0.96, 0.45, 8.7, 9.5, 10.1], "r²SCAN+rVV10": [-1.08, 0.47, 8.5, 9.4, 10.0], "optB88-vdW": [-0.93, 0.45, 8.7, 9.5, 10.1], "RPBE": [-1.0, 0.44, 8.8, 9.6, 10.2], "bonds_at_the_saddle": "C–C 1.90 Å", "log10_prefactor": 13.5}, {"step": "CO* → CO(g)", "times": "2", "rev-vdW-DF2": [2.17, 2.17, -6.7, -2.8, -0.1], "r²SCAN+rVV10": [2.37, 2.37, -8.8, -4.5, -1.6], "optB88-vdW": [2.11, 2.11, -6.1, -2.3, 0.3], "RPBE": [1.76, 1.76, -2.3, 0.9, 3.0], "log10_prefactor": 16.3}, {"step": "CH* → C* + H*", "rev-vdW-DF2": [-0.16, 0.72, 6.8, 7.9, 8.7], "r²SCAN+rVV10": [-0.24, 0.72, 6.8, 7.9, 8.7], "optB88-vdW": [-0.09, 0.81, 5.8, 7.1, 8.0], "RPBE": [-0.11, 0.77, 6.2, 7.5, 8.3], "bonds_at_the_saddle": "C–H 1.37 Å", "log10_prefactor": 14.2}, {"step": "2 H* → H2*, with no saddle by assumption", "times": "17/2", "note": "Many starts of H2* fell apart as they relaxed on the learned potential PET-MAD, so the simulation lets it split and rejoin with no saddle, beside any path that has one. DFT didn't test that.", "reaction_energy_eV": {"rev-vdW-DF2": 0.54, "r²SCAN+rVV10": 0.6, "optB88-vdW": 0.52, "RPBE": 0.48}}, {"step": "H2* → H2(g)", "times": "17/2", "rev-vdW-DF2": [0.59, 0.59, 8.3, 9.3, 10.0], "r²SCAN+rVV10": [0.75, 0.75, 6.5, 7.8, 8.7], "optB88-vdW": [0.52, 0.52, 9.0, 9.8, 10.4], "RPBE": [0.38, 0.38, 10.5, 11.1, 11.5], "log10_prefactor": 14.4}, {"step": "Rh* → Rh(s)", "reaction_energy_eV": {"rev-vdW-DF2": -0.4, "r²SCAN+rVV10": -0.39, "optB88-vdW": -0.38, "RPBE": -0.34}}]}, {"dose": "H2", "sum": "2 CCHCC* + 21 H2(g) + 3 C* → 11 CH4(g)", "steps": [{"step": "CCHCC* → CCHC* + C*", "times": "2", "rev-vdW-DF2": [-0.58, 0.91, 3.8, 5.4, 6.6], "r²SCAN+rVV10": [-0.74, 0.92, 3.6, 5.3, 6.5], "optB88-vdW": [-0.57, 0.94, 3.4, 5.2, 6.4], "RPBE": [-0.64, 0.88, 4.0, 5.7, 6.8], "bonds_at_the_saddle": "C–C 1.96 Å", "log10_prefactor": 13.4}, {"step": "CCHC* → CHC* + C*", "times": "2", "rev-vdW-DF2": [-0.89, 1.06, 2.3, 4.2, 5.6], "r²SCAN+rVV10": [-1.07, 1.0, 3.0, 4.8, 6.0], "optB88-vdW": [-0.8, 1.21, 0.8, 2.9, 4.5], "RPBE": [-0.83, 1.16, 1.3, 3.4, 4.9], "bonds_at_the_saddle": "C–C 1.80 Å", "log10_prefactor": 13.6}, {"step": "H2(g) → H2*", "times": "21", "rev-vdW-DF2": [-0.59, 0.0, 5.8, 5.7, 5.7], "r²SCAN+rVV10": [-0.75, 0.0, 5.8, 5.7, 5.7], "optB88-vdW": [-0.52, 0.0, 5.8, 5.7, 5.7], "RPBE": [-0.38, 0.0, 5.8, 5.7, 5.7]}, {"step": "CHC* → CH* + C*", "times": "2", "rev-vdW-DF2": [-0.02, 1.45, -1.7, 0.9, 2.8], "r²SCAN+rVV10": [-0.16, 1.52, -2.4, 0.3, 2.3], "optB88-vdW": [0.11, 1.52, -2.4, 0.3, 2.3], "RPBE": [0.09, 1.49, -2.1, 0.6, 2.5], "bonds_at_the_saddle": "C–C 1.91 Å", "log10_prefactor": 13.7}, {"step": "H2* → 2 H*, with no saddle by assumption", "times": "21", "note": "Many starts of H2* fell apart as they relaxed on the learned potential PET-MAD, so the simulation lets it split and rejoin with no saddle, beside any path that has one. DFT didn't test that.", "reaction_energy_eV": {"rev-vdW-DF2": -0.54, "r²SCAN+rVV10": -0.6, "optB88-vdW": -0.52, "RPBE": -0.48}}, {"step": "C* + H* → CH*", "times": "9", "rev-vdW-DF2": [0.16, 0.88, 4.0, 5.6, 6.7], "r²SCAN+rVV10": [0.24, 0.96, 3.1, 4.9, 6.1], "optB88-vdW": [0.09, 0.9, 3.7, 5.4, 6.5], "RPBE": [0.11, 0.88, 3.9, 5.5, 6.7], "bonds_at_the_saddle": "C–H 1.37 Å", "log10_prefactor": 13.3}, {"step": "CH* + H* → CH2*", "times": "11", "rev-vdW-DF2": [0.55, 0.77, 4.7, 6.1, 7.2], "r²SCAN+rVV10": [0.7, 0.88, 3.5, 5.2, 6.3], "optB88-vdW": [0.4, 0.73, 5.1, 6.5, 7.5], "RPBE": [0.29, 0.64, 6.1, 7.3, 8.2], "bonds_at_the_saddle": "C–H 1.49 Å", "log10_prefactor": 12.9}, {"step": "CH2* + H* → CH3*", "times": "11", "rev-vdW-DF2": [0.07, 0.48, 7.8, 8.7, 9.4], "r²SCAN+rVV10": [0.1, 0.51, 7.4, 8.4, 9.1], "optB88-vdW": [0.07, 0.49, 7.7, 8.6, 9.3], "RPBE": [0.03, 0.45, 8.0, 8.9, 9.6], "bonds_at_the_saddle": "C–H 1.68 Å", "log10_prefactor": 12.9}, {"step": "CH3* + H* → CH4*", "times": "11", "rev-vdW-DF2": [0.29, 0.75, 5.5, 6.9, 8.0], "r²SCAN+rVV10": [0.37, 0.85, 4.5, 6.1, 7.3], "optB88-vdW": [0.2, 0.73, 5.7, 7.2, 8.2], "RPBE": [0.08, 0.65, 6.6, 7.9, 8.8], "bonds_at_the_saddle": "C–H 1.56 Å", "log10_prefactor": 13.5}, {"step": "CH4* → CH4(g)", "times": "11", "rev-vdW-DF2": [0.24, 0.24, 11.2, 11.5, 11.7], "r²SCAN+rVV10": [0.36, 0.36, 9.9, 10.4, 10.8], "optB88-vdW": [0.25, 0.25, 11.1, 11.4, 11.6], "RPBE": [-0.14, 0.0, 13.0, 13.1, 13.1], "log10_prefactor": 13.6}]}]}, "competing_reactions": {"fastest_steps_of_each_reactant_and_ligand": {"Rh(acac)(cod)*": [{"step": "Rh(acac)(cod)* → Rh(cyclo[CCH2CH2CHCHCH2CH2CH])(acac)* + H*", "values": "as above"}, {"step": "Rh(acac)(cod)* → Rh(cyclo[CH2CH2CHCHCH2CHCHCH])(acac)* + H*", "rev-vdW-DF2": [-0.77, 0.4, 10.0, 10.5, 10.9], "r²SCAN+rVV10": [-0.81, 0.38, 10.2, 10.7, 11.1], "optB88-vdW": [-0.8, 0.51, 8.9, 9.6, 10.2], "RPBE": [-0.84, 0.5, 8.9, 9.7, 10.2], "bonds_at_the_saddle": "C–H 1.46 Å", "log10_prefactor": 14.1}, {"step": "Rh(acac)(cod)* → Rh(cod)* + acac*", "rev-vdW-DF2": [-0.76, 0.23, 9.9, 10.3, 10.6], "r²SCAN+rVV10": [-0.7, 0.29, 9.2, 9.7, 10.1], "optB88-vdW": [-0.8, 0.22, 10.0, 10.4, 10.7], "RPBE": [-1.26, 0.25, 9.7, 10.1, 10.5], "bonds_at_the_saddle": "Rh–O 3.16 Å", "log10_prefactor": 12.3}, {"step": "Rh(acac)(cod)* → Rh(acac)(cod)(g)", "rev-vdW-DF2": [3.51, 3.51, -18.9, -12.2, -7.6], "r²SCAN+rVV10": [4.26, 4.26, -26.8, -18.8, -13.2], "optB88-vdW": [3.45, 3.45, -18.3, -11.7, -7.2], "RPBE": [0.16, 0.16, 13.0, 13.1, 13.1], "log10_prefactor": 18.6}], "H2*": [{"step": "H2* → 2 H*", "rev-vdW-DF2": [-0.54, 0.01, 13.0, 13.1, 13.1], "r²SCAN+rVV10": [-0.6, 0.0, 13.0, 13.1, 13.1], "optB88-vdW": [-0.52, 0.03, 13.0, 13.1, 13.1], "RPBE": [-0.48, 0.02, 13.0, 13.1, 13.1], "bonds_at_the_saddle": "H–H 1.06 Å", "log10_prefactor": 13.2}, {"step": "H2* → H2(g)", "values": "as above"}], "acac*": [{"step": "acac* → CH3C(O)CHC(CH2)O* + H*", "rev-vdW-DF2": [-0.22, 0.56, 7.7, 8.5, 9.0], "r²SCAN+rVV10": [-0.31, 0.52, 8.1, 8.8, 9.3], "optB88-vdW": [-0.15, 0.68, 6.4, 7.4, 8.2], "RPBE": [0.04, 0.82, 4.9, 6.2, 7.1], "bonds_at_the_saddle": "C–H 1.45 Å", "log10_prefactor": 13.4}], "cod*": [{"step": "cod* → cyclo[CH2CH2CHCHCH2CHCHCH]* + H*", "rev-vdW-DF2": [-0.4, 0.34, 10.2, 10.6, 10.9], "r²SCAN+rVV10": [-0.5, 0.29, 10.7, 11.0, 11.2], "optB88-vdW": [-0.35, 0.43, 9.2, 9.8, 10.2], "RPBE": [-0.14, 0.59, 7.5, 8.4, 9.0], "bonds_at_the_saddle": "C–H 1.37 Å", "log10_prefactor": 13.6}, {"step": "cod* → cyclo[CCH2CH2CHCHCH2CH2CH]* + H*", "rev-vdW-DF2": [-0.22, 0.4, 9.7, 10.2, 10.6], "r²SCAN+rVV10": [-0.31, 0.39, 9.8, 10.3, 10.6], "optB88-vdW": [-0.05, 0.56, 8.0, 8.8, 9.4], "RPBE": [0.02, 0.67, 6.9, 7.8, 8.5], "bonds_at_the_saddle": "C–H 1.57 Å", "log10_prefactor": 13.8}, {"step": "cod* → cod(g)", "rev-vdW-DF2": [2.73, 2.73, -10.5, -5.5, -2.0], "r²SCAN+rVV10": [3.17, 3.17, -15.2, -9.4, -5.3], "optB88-vdW": [2.69, 2.69, -10.1, -5.2, -1.7], "RPBE": [0.95, 0.95, 8.3, 10.1, 11.2], "log10_prefactor": 18.5}]}, "the_precursor_alone": {"about": "One dose and purge of the precursor on the clean face at 400 °C, in rev-vdW-DF2's simulation.", "gases_given_off_less_taken_up_per_nm2": {"H2(g)": 12, "CO(g)": 2.9, "Rh(acac)(cod)(g)": -1.4}, "left_on_each_nm2": {"CCHCC*": 2.7, "CCHC*": 1.1, "C*": 0.86, "C2*": 0.26, "CCHCHC*": 0.12}, "one_of_its_routes": "Rh(acac)(cod)(g) → Rh(s) + 2 CCHCC* + 2 CO(g) + 17/2 H2(g) + 3 C*", "steps": [{"step": "Rh(acac)(cod)(g) → Rh(acac)(cod)*", "values": "as above"}, {"step": "Rh(acac)(cod)* → Rh(cyclo[CCH2CH2CHCHCH2CH2CH])(acac)* + H*", "values": "as above"}, {"step": "Rh(cyclo[CCH2CH2CHCHCH2CH2CH])(acac)* → Rh(acac)* + cyclo[CCH2CH2CHCHCH2CH2CH]*", "values": "as above"}, {"step": "cyclo[CCH2CH2CHCHCH2CH2CH]* → cyclo[CCH2CH2CHCHCHCH2CH]* + H*", "values": "as above"}, {"step": "cyclo[CCH2CH2CHCHCHCH2CH]* → cyclo[CCCH2CH2CHCHCHCH2]* + H*", "values": "as above"}, {"step": "cyclo[CCCH2CH2CHCHCHCH2]* → cyclo[CCCH2CH2CCHCHCH2]* + H*", "values": "as above"}, {"step": "cyclo[CCCH2CH2CCHCHCH2]* → cyclo[CCCH2CHCCHCHCH2]* + H*", "values": "as above"}, {"step": "Rh(acac)* → Rh(CH3C(O)CHC(CH2)O)* + H*", "values": "as above"}, {"step": "Rh(CH3C(O)CHC(CH2)O)* → Rh* + CH3C(O)CHC(CH2)O*", "values": "as above"}, {"step": "cyclo[CCCH2CHCCHCHCH2]* → cyclo[CCCH2CHCCCHCH2]* + H*", "values": "as above"}, {"step": "cyclo[CCCH2CHCCCHCH2]* → CCHCH2CCCH2CHC*", "values": "as above"}, {"step": "CH3C(O)CHC(CH2)O* → CH2C(O)CHC(CH2)O* + H*", "values": "as above"}, {"step": "CH2C(O)CHC(CH2)O* → CH2C(O)CHC(CH)O* + H*", "values": "as above"}, {"step": "CCHCH2CCCH2CHC* → CCHCH2CCCHCHC* + H*", "values": "as above"}, {"step": "CH2C(O)CHC(CH)O* → CH2C(O)CHC(C)O* + H*", "values": "as above"}, {"step": "CCHCH2CCCHCHC* → CCH2CHC* + CCHCHC*", "values": "as above"}, {"step": "CH2C(O)CHC(C)O* → CHC(O)CHC(C)O* + H*", "values": "as above"}, {"step": "CHC(O)CHC(C)O* → CC(O)CHC(C)O* + H*", "values": "as above"}, {"step": "CC(O)CHC(C)O* → CHC(C)O* + CCO*", "values": "as above"}, {"step": "CCH2CHC* → CCHCHC* + H*", "values": "as above"}, {"step": "CHC(C)O* → CCO* + CH*", "values": "as above"}, {"step": "CCHCHC* → CCHCC* + H*", "times": "2", "values": "as above"}, {"step": "CCO* → CO* + C*", "times": "2", "values": "as above"}, {"step": "CO* → CO(g)", "times": "2", "values": "as above"}, {"step": "CH* → C* + H*", "values": "as above"}, {"step": "2 H* → H2*, with no saddle by assumption", "times": "17/2", "values": "as above"}, {"step": "H2* → H2(g)", "times": "17/2", "values": "as above"}, {"step": "Rh* → Rh(s)", "values": "as above"}]}, "by_thermodynamics": {"about": "Each reactant's most favourable overall reaction by itself or with the film, whatever its rate, among the calculated solids and this network's gases, by rev-vdW-DF2's free energy at 300 °C.", "Rh(acac)(cod)": {"reaction": "Rh(acac)(cod)(g) → Rh(s) + 29/4 C(s) + CO2(g) + 19/4 CH4(g)", "electronic energy, and free energy at 200, 300 and 400 °C with each gas at 1 bar, in eV": {"rev-vdW-DF2": [-4.42, -7.87, -8.51, -9.13], "r²SCAN+rVV10": [-4.42, -7.87, -8.51, -9.14], "optB88-vdW": [-4.48, -7.93, -8.57, -9.19], "RPBE": [-4.36, -7.81, -8.45, -9.07]}, "agreement": "The functionals agree on the sign at 300 °C, where they differ by up to 0.12 eV, or 1% of its mean size."}, "H2": "none"}, "decomposition_in_the_gas": {"method": "Single points in Gaussian bases in our DFT code, on PBE0-D3(BJ) structures, for the single steps that a search with the learned potential OrbMol-v2 found likeliest. Saddles have transition-state theory's rates, and bonds that break without one a ceiling, from rejoining at every collision. The rates are for 10 Pa of the vapour in 100 Pa of N2, and are forward ones alone, so less is lost where the products rejoin. Surfaces, chains and routes of several steps aren't counted, and can be far faster. Against 5 measured rates of silanes' and aluminium alkyls' eliminations at high pressure, the rates were off by a mean factor of 18.1 in ωB97M-V, 19.8 in PBE0-D3(BJ) and 86.0 in r²SCAN-D4. As free-energy barriers, in ωB97M-V, 8 differences between them of over 0.2 eV (0.68 on average) were 29% off, and 100% had the right sign. So ωB97M-V missed our pass mark (tenfold, with differences under 50% off and 85% right in sign). No transition metal's rate was checked, nor the slowing at low pressure. These rates aren't in the simulation.", "Rh(acac)(cod)": {"fastest_at_400_°C": "Rh(acac)(cod) → Rh(CH3)(cod) + CH3C(O)CHCO", "doubts": ["A cyclic diene can pass its hydrogens to the metal and on to another ligand, or lose them as H2, in several steps, which the total lacks."], "log10 of a ceiling on the calculated channels' forward rate per second at 200, 300 and 400 °C": {"ωB97M-V": [-12.1, -6.2, -2.0], "PBE0-D3(BJ)": [-12.2, -6.2, -2.1], "r²SCAN-D4": [-12.0, -6.1, -1.9], "ωB97M(2)": [-13.1, -7.0, -2.7], "CCSD(T)": [-12.6, -6.6, -2.4]}}, "H2": {"fastest_at_400_°C": "H2 → 2 H", "log10 of a ceiling on the calculated channels' forward rate per second at 200, 300 and 400 °C": {"ωB97M-V": [-39.8, -31.6, -25.8], "PBE0-D3(BJ)": [-38.0, -30.1, -24.5], "r²SCAN-D4": [-39.4, -31.3, -25.6], "ωB97M(2)": [-39.8, -31.6, -25.8], "CCSD(T)": [-40.2, -31.9, -26.1]}}}}, "simulated_growth": {"about": "Simulated every 25 °C. Growth is the metal's atoms a nm² in the last cycle, and counts from 0.15. It's unlimited, as in chemical vapour deposition, if it's over 30 or if a dose of the precursor by itself still deposits over a quarter as much after 200 to 1,900 s of it, on the shared steps, which lack any traps or routes that this cycle's add. That deposit may then still be changing, by tenfold or more. What one reactant deposits otherwise is named at about that share, and etching is a net loss of the metal. Such rates assume an endless supply of gas. Self-limited growth needn't be saturated, since the cycle may clear the residues that stop a reactant by itself. A window is where growth is self-limited, the metal's share of the deposit is within 9 at.% of the film's, the precursor doesn't go on depositing with its residues, and no foreign solid is named. One is named only if it's favoured at the end of every dose (in unlimited growth, of the precursor's), among the elements and the incomplete set of compounds, nearly all binary, that were calculated. The face also has to hold over one atom a nm² of each of its foreign elements, even if only in whole ligands, so a solid may be favoured within a window too. Of several, the one that gains most for each of its atoms is named, though another may be more stable. All four functionals put every checked deposition from a halide, a carbonyl or RuO4 too far uphill, by about half of its enthalpy's mean size, so a lack of growth, or etching, may be false even where they agree.", "doubt": "In the model all sites are alike, and each fragment and top has the best place that was found, so on this face every site can act as the step's edge, and the terraces have no paths of their own. As the precursor lands, a ligand already lets go of much of its hold on the metal, so its binding includes that, and its first barriers aren't those of the whole molecule. Whether a search finds such a form is partly chance, and can make similar precursors' binding differ by over 2 eV. The precursor's carbon has no sink in the model's main runs, so any that stays shuts the face, and limits the growth by assumption. A lack of deposition by the precursor alone, or a window's upper end, is therefore no sign that it's stable. In the other limit, if its carbon can also become graphite with no barrier, which may be too easy, the precursor alone first goes on depositing at 275 °C in rev-vdW-DF2. Only bare C atoms and chains become graphite, so any other fragments can jam the face, and delay that by over 100 K. Whether rev-vdW-DF2 has a window rests on which adsorbates are assumed to crowd each other.", "rev-vdW-DF2": {"outcomes": {"50 to 100 °C": "no growth of Rh, with solid C favoured", "125 to 250 °C": "no growth of Rh", "275 °C": "no growth of Rh, with solid C favoured", "300 to 625 °C": "self-limited growth", "650 °C": "self-limited growth, with solid C favoured"}, "°C": [100, 150, 200, 250, 300, 350, 400], "Rh in a cycle": [0, 0, 0, 0.0076, 1.3, 1.4, 1.4], "Rh from the precursor alone, with no sink for its carbon": [0, 0, 0, 0, 0, 0, 0], "Rh from the precursor alone, if its residues can form solids, and its carbon graphite, with no barrier": [0, 0, 0, 0, 3.1, 3.8, 12], "C left in broken ligands by its first dose": [18, 17, 17, 17, 16, 16, 16], "at_275_°C_where_the_cycles_give_no_growth": {"left_on_each_nm2": {"CCHC*": 3.4, "CCHCHC*": 0.81, "CCHCC*": 0.44, "C2*": 0.29}, "most_limiting_step": "CHC* → CH* + C*, in the dose and purge of H2. Its barrier on the bare face is 1.45 eV. Made ten times faster both ways, it raises the growth a few cycles later from 0.11 to 0.72, the most of 41 tried that pile up no residue. Over the last 20 of 200 more cycles the mean growth is 0.72 with that haste, and 0.11 without."}}, "r²SCAN+rVV10": {"outcomes": {"50 to 125 °C": "no growth of Rh, with solid C favoured", "150 to 275 °C": "no growth of Rh", "300 to 650 °C": "self-limited growth"}, "°C": [100, 150, 200, 250, 300, 350, 400], "Rh in a cycle": [0, 0, 0, 0, 1.4, 1.4, 1.4], "Rh from the precursor alone, with no sink for its carbon": [0, 0, 0, 0, 0, 0, 0], "Rh from the precursor alone, if its residues can form solids, and its carbon graphite, with no barrier": [0, 0.012, 0, 0, 0, 2.5, 5.1], "C left in broken ligands by its first dose": [18, 18, 16, 16, 16, 16, 16], "at_275_°C_where_the_cycles_give_no_growth": {"left_on_each_nm2": {"CCHCHC*": 2.5, "CCHC*": 2.2, "CHCHC*": 0.21}, "most_limiting_step": "CCHC* → CHC* + C*, in the dose and purge of H2. Its barrier on the bare face is 1.00 eV. Made ten times faster both ways, it raises the growth a few cycles later from 0.0028 to 0.006, the most of 27 tried that pile up no residue. Over the last 20 of 200 more cycles the mean growth is 0.005 with that haste, and 0.0029 without."}}, "optB88-vdW": {"outcomes": {"50 to 175 °C": "no growth of Rh, with solid C favoured", "200 to 250 °C": "no growth of Rh", "275 to 650 °C": "self-limited growth"}, "°C": [100, 150, 200, 250, 300, 350, 400], "Rh in a cycle": [0, 0, 0, 0, 1.4, 1.6, 1.4], "Rh from the precursor alone, with no sink for its carbon": [0, 0, 0, 0, 0, 0, 0], "Rh from the precursor alone, if its residues can form solids, and its carbon graphite, with no barrier": [0, 0, 0, 0.66, 2.9, 4.4, 6.0], "still_changing_in_the_last_cycle": "50 °C", "C left in broken ligands by its first dose": [18, 18, 18, 17, 17, 17, 16], "at_250_°C_where_the_cycles_give_no_growth": {"left_on_each_nm2": {"CCHCHC*": 2.8, "CCHC*": 1.9, "CHCHC*": 0.27}, "most_limiting_step": "CCHC* → CHC* + C*, in the dose and purge of H2. Its barrier on the bare face is 1.21 eV. Made ten times faster both ways, it raises the growth a few cycles later from 0.0024 to 0.0062, the most of 30 tried that pile up no residue. Over the last 20 of 200 more cycles the mean growth is 0.0062 with that haste, and 0.0021 without."}}, "RPBE": {"outcomes": {"50 to 650 °C": "no growth of Rh"}, "°C": [100, 150, 200, 250, 300, 350, 400], "Rh in a cycle": [0, 0.0076, 0.035, 0.046, 0.034, 0.028, 0.027], "Rh from the precursor alone, with no sink for its carbon": [0, 0, 0, 0, 0, 0, 0], "Rh from the precursor alone, if its residues can form solids, and its carbon graphite, with no barrier": [0, 0.0066, 0.0087, 0.011, 0.015, 0.019, 0.024], "C left in broken ligands by its first dose": [3.1, 1.9, 1.6, 1.1, 1.1, 1.1, 1.1], "at_400_°C_where_the_cycles_give_no_growth": {"left_on_each_nm2": {"C*": 0.92, "Rh*": 0.079}, "most_limiting_step": "Rh(acac)(cod)* → Rh(cyclo[CCH2CH2CHCHCH2CH2CH])(acac)* + H*, in the dose and purge of Rh(acac)(cod). Its barrier on the bare face is 0.28 eV. Made ten times faster both ways, it raises the growth a few cycles later from 0.027 to 0.14, the most of 38 tried that pile up no residue. Over the last 20 of 200 more cycles the mean growth is 0.14 with that haste, and 0.027 without."}}, "rev-vdW-DF2, if every adsorbate crowds every other": {"50 to 125 °C": "no growth of Rh, with solid C favoured", "150 to 175 °C": "no growth of Rh", "200 °C": "no growth of Rh, with solid C favoured", "225 °C": "no growth of Rh", "250 to 275 °C": "no growth of Rh, with solid C favoured", "300 to 650 °C": "self-limited growth, with solid C favoured"}}, "one_simulated_cycle": {"about": "Cycle 4 of rev-vdW-DF2's simulation at 350 °C, on each nm². Only the largest amounts are given.", "doses": [{"dose": "Rh(acac)(cod)", "gases_given_off_less_taken_up": {"H2(g)": 11, "CO(g)": 2.8, "Rh(acac)(cod)(g)": -1.4}, "left_after_its_purge": {"CCHCC*": 2.3, "C*": 1.2, "CCHC*": 1.1, "CCHCHC*": 0.56, "C2*": 0.076}}, {"dose": "H2", "gases_given_off_less_taken_up": {"H2(g)": -28, "CH4(g)": 15, "C2H4(g)": 0.082}, "left_after_its_purge": {"C*": 0.98}}]}, "simulated_window_up_to_400_°C": {"rev-vdW-DF2": "300 to 400 °C", "r²SCAN+rVV10": "300 to 400 °C", "optB88-vdW": "275 to 400 °C", "RPBE": "none", "agreement": "The functionals disagree on whether there is one.", "rev-vdW-DF2, if every adsorbate crowds every other": "none", "what the precursor's own deposition leaves of each window if its carbon can also become graphite with no barrier": {"rev-vdW-DF2": "none", "r²SCAN+rVV10": "300 to 325 °C", "optB88-vdW": "none"}, "caveat": "Within rev-vdW-DF2's window, a long dose of the precursor by itself favours solid C. It might go on decomposing on that solid, which the model can't show, so a real window may end far lower.", "solids_within_a_cycle": "At 350 °C rev-vdW-DF2 favours solid C after Rh(acac)(cod), by 0.81 eV an atom. The model keeps such atoms on top, for another dose to remove, so a real film may be less pure, or that solid."}}